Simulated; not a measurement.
{"formula": "SrSn4Se8", "space_group": "R-3m", "property": "lattice thermal conductivity", "of": {"temperature_K": 300}, "method": {"name": "the phonons' Boltzmann equation with three-phonon, four-phonon and isotope scattering but none by electrons, and wave-like tunnelling between branches, on forces from r²SCAN+rVV10", "program": "The DFT code, phono3py 4.13 and FourPhonon 1.3, with our own scripts for the force constants", "known_error": "In our test on six metals, against the lattice's part in published calculations that have the electrons' scattering, three came within 15% and three were about 2 to 4 times too high, and four carbides and nitrides that we checked for their high values were 4 to 9 times too high."}, "notes": ["The crystal is taken as perfectly ordered, and any mixing of its elements on one kind of site, as in a solid solution, would usually lower the conductivity, and greatly if their masses differ widely.", "The conductivity is a mean over directions, for the perfect lattice as it is at 0 K, whether or not that survives to this temperature.", "The force constants were fitted to the forces in 88 randomly displaced supercells, without the long-range forces of Born charges, which need a gap.", "The strongest bonds set the cubic forces' share, which says little of a loosely held atom.", "The carriers' medians are weighted by the heat that each mode carries, and that of the free path needn't be the product of the other two. These medians follow whichever modes still carry the heat, so more scattering can raise them.", "The carriers' speed along a direction is only its part that way, and the figures that name no direction are of the mean.", "Branches are counted from the lowest at each wavevector.", "The phonons' mesh has 729 wavevectors, and a listed mode's share of the heat is that of all its equivalent wavevectors together. The modes nearest Γ also stand for the longer waves that the mesh misses, so their shares, and those of the lowest frequencies, depend on the mesh.", "Tunnelling between branches is in the conductivity, and is left out of the shares of the heat and of the medians.", "An element's sites are numbered in the order in which the structure lists them.", "The heat capacity and the diffusivity too are the vibrations' alone.", "The supercells' electrons are smeared by 0.2 eV, which weakens any anomaly that comes from the Fermi surface.", "Wavevectors q are in the reciprocal axes of the conventional cell.", "The values leave out spin–orbit coupling."], "structure": {"cell": {"a": 7.835, "c": 22.345}, "sites": [["Sr", "3a", 0, 0, 0], ["Sn", "3b", 0, 0, 0.5], ["Sn", "9d", 0.5, 0, 0.5], ["Se", "6c", 0, 0, 0.2368], ["Se", "18h", 0.164, 0.836, 0.0951]], "relaxed_in": "r²SCAN+rVV10", "starting_structure": "a calculated one from the Alexandria database"}, "values": {"conductivity_W_per_m_K": 1.2, "conductivity_by_axis_W_per_m_K": {"a": 1.4, "b": 1.4, "c": 0.69}, "isotopically_pure_conductivity_W_per_m_K": 1.2, "conductivity_in_100_nm_grains_W_per_m_K": 0.98, "conductivity_by_axis_within_one_100_nm_grain_W_per_m_K": {"a": 1.2, "b": 1.2, "c": 0.53}, "frequency_below_which_heat_is_carried_in_100_nm_grains_cm-1": {"50%": 36, "90%": 120}, "percent_of_heat_by_the_lowest_three_branches_in_100_nm_grains": 58, "lattice_thermal_diffusivity_mm2_per_s": 0.91, "isochoric_heat_capacity_MJ_per_m3_K": 1.32, "heat_carriers": {"median_free_path_nm": 14, "median_speed_km_per_s": 1.5, "median_lifetime_ps": 8.0, "percent_of_heat_capacity_that_carries_half_the_heat": 1.5}, "heat_carriers_along_the_best_direction": {"median_speed_km_per_s": 1.2, "median_lifetime_ps": 7.8, "percent_of_heat_capacity_that_carries_half_the_heat": 1.0}, "heat_carriers_along_the_worst_direction": {"median_speed_km_per_s": 1.0, "median_lifetime_ps": 16, "percent_of_heat_capacity_that_carries_half_the_heat": 0.46}, "frequency_below_which_heat_is_carried_cm-1": {"50%": 30, "90%": 103}, "percent_of_heat_by_frequency_cm-1": {"0 to 20": 28, "20 to 40": 37, "40 to 60": 12, "60 to 80": 7, "80 to 100": 5, "100 to 120": 3, "120 to 140": 2, "140 to 160": 1, "over 160": 4}, "percent_of_heat_by_branch": {"1": 18, "2": 22, "3": 27, "4": 4, "5": 4, "6": 2, "7 to 39": 24}, "modes_that_carry_the_most_heat": [{"branch": 3, "at": "q = (1/9, 0, 0)", "equivalent_wavevectors": 6, "frequency_cm-1": 20, "speed_km_per_s": 3.6, "lifetime_ps": 31, "percent_of_heat": 6.1}, {"branch": 2, "at": "q = (1/9, 0, 0)", "equivalent_wavevectors": 6, "frequency_cm-1": 11, "speed_km_per_s": 2.0, "lifetime_ps": 52, "percent_of_heat": 3.2}, {"branch": 3, "at": "q = (1/9, 0, 1/3)", "equivalent_wavevectors": 6, "frequency_cm-1": 21, "speed_km_per_s": 3.0, "lifetime_ps": 26, "percent_of_heat": 3.0}, {"branch": 1, "at": "q = (1/9, 0, 0)", "equivalent_wavevectors": 6, "frequency_cm-1": 9, "speed_km_per_s": 1.6, "lifetime_ps": 64, "percent_of_heat": 2.5}, {"branch": 3, "at": "q = (0, 0, 1/3)", "equivalent_wavevectors": 2, "frequency_cm-1": 13, "speed_km_per_s": 2.4, "lifetime_ps": 75, "percent_of_heat": 2.2}, {"branch": 3, "at": "q = (0, 1/9, 1/3)", "equivalent_wavevectors": 6, "frequency_cm-1": 23, "speed_km_per_s": 3.0, "lifetime_ps": 17, "percent_of_heat": 2.1}, {"branch": 2, "at": "q = (0, 1/9, 1/3)", "equivalent_wavevectors": 6, "frequency_cm-1": 12, "speed_km_per_s": 1.6, "lifetime_ps": 59, "percent_of_heat": 2.1}, {"branch": 3, "at": "q = (1/9, 1/9, 1/3)", "equivalent_wavevectors": 12, "frequency_cm-1": 34, "speed_km_per_s": 2.9, "lifetime_ps": 10, "percent_of_heat": 1.8}], "heat_capacity_weighted_anharmonic_linewidth_percent_of_frequency": 3.4, "cubic_forces_at_classical_thermal_displacements_percent_of_harmonic": 23, "four_phonon_percent_of_heat_carrying_phonons_scattering": 6, "tunnelling_percent_of_conductivity": 16}, "ground_state": {"method": "r²SCAN+rVV10", "program": "dft", "energy_above_hull_meV_per_atom": 84, "magnetic_order": "none"}, "notes_on_the_results": {"notes": ["In r²SCAN+rVV10 the crystal has no gap, or one of under 0.1 eV. Heat that electrons carry, which is most of a good metal's, is left out, and so is their scattering of phonons. In our test, InAs, InSb and black phosphorus, whose calculated gaps are under 0.1 eV, came within 13% of their measured conductivities. Cu, TiC and θ-TaN came within 15% of the lattice's part in published calculations that have that scattering, but W was 4 times as high. Al was about 2 to 3.5 times as high as published even without it. TiN, HfN, TaC and NbC, which were checked for their high values, were 4 to 9 times as high as published lattice parts.", "The conductivity would be 6% higher without four-phonon scattering, and unchanged in the relaxation-time approximation.", "Our own correction for the longest sound waves, which phono3py's mesh samples poorly, gives 9% of the conductivity.", "The grains' walls are taken to scatter every phonon. The conductivity in grains includes 0.19 W/(m K) of tunnelling, which was calculated again with the walls' scattering added to the modes' widths. The values by axis within one grain include tunnelling.", "Tunnelling isn't calculated again for the mean values without four-phonon scattering and with one isotope of each element, but is held at 0.19 W/(m K).", "By the fitted force constants, the lowest optical mode at Γ is 45 cm⁻¹, with 64% of its kinetic energy on Sn (48% on Sn1 and 15% on Sn2) and 29% on Se (24% on Se2); and the lowest mode of the waves that double the cell, at q = (0, 1/2, 1), is 15 cm⁻¹, with 38% of its kinetic energy on Se (36% on Se2), 35% on Sn (27% on Sn1) and 27% on Sr. Under 40 cm⁻¹ the fit can be off by tens of cm⁻¹, and can hide a weak instability. A mode can be low because its atoms are heavy, so these shares needn't show which atom is held most loosely.", "A separate calculation of its harmonic spectrum, by frozen waves, found no imaginary mode at its own wavevectors."]}, "run_times": {"this_property": ["Drawing of randomly displaced supercells: 1 s on 4 vCPUs (Intel Xeon).", "r²SCAN+rVV10 single point, 92 runs: from 19 s (52 atoms, 12 k-points) to 1.9 min (65 atoms, 40 k-points) on 16 vCPUs (AMD EPYC), summing to 72 min.", "phono3py and FourPhonon, phonon Boltzmann transport with three-phonon scattering and randomly sampled four-phonon processes, after a fit of force constants to given forces (13 atoms, 729 three-phonon q-points): 4.5 min on 16 vCPUs (AMD EPYC).", "Together these used 20 vCPU-hours."]}}